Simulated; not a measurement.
{"formula": "VAlB", "space_group": "Cmcm", "property": "Bader charges", "method": {"name": "r²SCAN, with Bader's analysis of the density", "program": "our DFT code", "known_error": "In our tests on over 100 crystals, our DFT code's and VASP's mean charges of an element differed by 0.01 e in the median, and by about 0.3 e at most, in perchlorates, where our DFT code's match a calculation with all the electrons."}, "notes": ["A Bader charge is not an oxidation state: in a salt it's usually smaller, and in an alloy it also counts how the atoms share the space.", "Our own script averages the atoms' charges, and gives any maximum of the density on a bond between two like atoms of a non-metal or metalloid to those atoms.", "Electrons between the atoms, as in an electride, count as an atom's unless the density has a maximum there."], "caution": "The crystal's structure or ground state is in some doubt; see the notes after the results.", "values": {"mean_charges_e": {"V": 0.84, "Al": 0.52, "B": -1.36}, "mean_basin_volumes_Å3": {"V": 10.2, "Al": 12.1, "B": 10.3}}, "structure": {"cell": {"a": 3.075, "b": 14.08, "c": 3.002}, "sites": [["V", "4c", 0, 0.0834, 0.25], ["Al", "4c", 0, 0.3063, 0.25], ["B", "4c", 0, 0.4677, 0.25]], "relaxed_in": "r²SCAN", "starting_structure": "a calculated one from the Alexandria database"}, "ground_state": {"method": "r²SCAN", "program": "our DFT code", "energy_above_hull_meV_per_atom": 45, "magnetic_order": "ferromagnetic", "kind_of_order_is_decided_in_this_method": false}, "notes_on_the_results": {"notes": ["The remaining notes are on the crystal's structure and ground state.", "The magnetic order is undecided, since the lowest states are too close to rank with confidence. DFT often gives a metal weak moments that the real one lacks, so this one's may not be real."]}, "run_times": {"this_property": ["Our DFT code, r²SCAN single point with Bader charges (6 atoms, 1,280 k-points, spin-polarised): 47 s on 4 vCPUs (AMD EPYC)."]}}